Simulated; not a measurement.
{"step": "AlClF2* → AlClF* + F*", "face": "Al₃Ta(110)", "about": "Part of a network of reactions for the thermal atomic layer deposition of Al3Ta on itself. The slab was cut from the crystal at rev-vdW-DF2's lattice (a = 3.846, c = 8.550 Å), and is 8.1 Å thick, with its lowest 57% of atoms held and Al outermost. In rev-vdW-DF2 it had the lowest surface energy of 23 endings of 9 low-index faces that aren't polar, each in its smallest cell, at chemical potentials midway between those of the film's equilibria with its two neighbouring solids. In rev-vdW-DF2's tests of this slab with Cl, CO and an adatom, a finer k-mesh than the energies' moved an energy of adsorption by up to 0.01 eV (0.7%), a wider cell (where the site was the same) by 0.01 eV (0.6%), and more held layers by 0.04 eV (2.3%), where the percentages are of those energies' mean size.", "method": "Plane-wave PAW DFT in our DFT code. rev-vdW-DF2 made the structures and vibrations, from starts that learned potentials proposed, and r²SCAN+rVV10, optB88-vdW and RPBE are single points on those structures. optB88-vdW is close kin to rev-vdW-DF2, so their agreement shows little, and RPBE has no dispersion, so it binds large fragments too weakly. A star marks what is adsorbed. Each fragment is alone in its cell on a clean face, where a film that grows is crowded and rough. Energies are electronic, with no zero-point energy unless they say so. The slab is Al66Ta18, with its lowest 48 atoms held, in a cell of 1.40 nm² by 25 Å, with a dipole correction. Its k-mesh is 2×2 shifted for structures and 3×3 for energies, which are extrapolated from a Gaussian smearing of 0.2 eV. Each energy had a search for lower electronic states. rev-vdW-DF2's also tested for a magnet, and the other methods have spin only where it found one. Wavenumbers are with the slab held still, so by the reduced mass the stretch of a bond to one of its atoms is too low, by up to about half where that atom is much the lighter. Reactants and products are each at their lowest found, and apart, from runs that aren't among those timed here. Free molecules and solids were relaxed in rev-vdW-DF2 too, in cells and meshes of their own, and each method has one cutoff for them and the slab. Atoms count as bonded within 1.22 times the sum of their covalent radii plus 0.1 Å, and hollows of different stacking aren't told apart.", "search": "The learned potential PET-MAD began 18 scans and 40 guesses with the bonds half made, and refined the lowest, which it also tried at 24 other places. Another learned potential climbed from 32 copies of the lowest tops. DFT tried 4 of the lowest paths, and a lower one may exist. Moves between sites and conformers are taken to be faster than the step. One calculator jumped between all these structures, which is the likely cause of any warning on its trajectory's energy.", "known_errors": ["Against 15 barriers of small molecules on Ru, Rh, Ir and NiAl, derived from measurements (three are those of functionals that match molecular beams, one of them RPBE), the mean absolute error was 0.41 eV (46% of the mean size) in rev-vdW-DF2, 0.50 (55%) in r²SCAN+rVV10, 0.35 (39%) in optB88-vdW and 0.16 (18%) in RPBE. On average rev-vdW-DF2 put the 7 from the gas 0.56 eV (77%) too low, the 5 splittings on the surface 0.29 eV (31%) too low and the 3 recombinations 0.28 eV (22%) too high. In rev-vdW-DF2, 29 differences between them of over 0.2 eV (0.87 on average) were 58% off, and 86% had the right sign. So rev-vdW-DF2 missed our pass mark (0.2 eV and 25%, with differences under 50% off and 85% right in sign). RPBE met it. Trends between faces are barely tested. No measured case had a halogen, a precursor or a large ligand, or was on Mo or a silicide.", "In all 26 whole reactions that were checked against tabulated enthalpies (of metal halides, carbonyls and RuO₄), all four methods put the way from the gaseous precursor to the film too far uphill, by a mean 1.6 to 1.9 eV a molecule (47% to 57% of the mean size). Their spread doesn't show this error, and how it's shared among the steps is unknown.", "A random 162 steps were searched again on PET-MAD alone, about three times as hard and from another seed. In rev-vdW-DF2 its top was over 0.1 eV lower (about 14% of a typical barrier) in 24, and that much higher in 11. Only 10 of the lower ones were converged saddles that lead to the products, and those were at most 0.5 eV lower.", "As a test of the program alone, VASP made r²SCAN+rVV10 single points on the same structures for 1099 steps of smaller fragments without spin. Its barriers differed from our DFT code's by a mean 0.004 eV (0.6% of their mean size), and by at most 0.03."], "outcome": "The top is a saddle that was converged on DFT's forces, with a negative curvature along its mode. DFT relaxations from its two sides gave the structures before and after it. Those could stop at 0.05 eV/Å, so either may be a shelf and no true minimum.", "top_above_the_reactants_eV": {"rev-vdW-DF2": 0.75, "r²SCAN+rVV10": 0.86, "optB88-vdW": 0.76, "RPBE": 0.73, "range": "0.13 eV, 17% of their mean size (0.11 eV without RPBE)"}, "top_above_the_free_molecule_eV": {"rev-vdW-DF2": -1.69, "r²SCAN+rVV10": -1.84, "optB88-vdW": -1.69, "RPBE": -1.03, "range": "0.81 eV, 52% of their mean size (0.15 eV without RPBE)", "signs": "agree"}, "reaction_energy_eV": {"rev-vdW-DF2": 0.79, "r²SCAN+rVV10": 0.89, "optB88-vdW": 0.81, "RPBE": 0.73, "range": "0.16 eV, 20% of their mean size (0.10 eV without RPBE)", "signs": "agree"}, "rates": {"about": "By transition-state theory, at kT/h over the highest in free energy of the top and the two sides, with no tunnelling, diffusion or count of equivalent paths. Where two fragments meet, a constant is per site, and is to be multiplied by both coverages. The adsorbate's atoms vibrate harmonically on a rigid slab, with imaginary modes and those under 50 cm⁻¹ raised to that, which understates the entropy of what is loosely bound.", "°C": [200, 300, 400], "forward": {"rev-vdW-DF2_zero_point_change_to_the_top_eV": -0.03, "rev-vdW-DF2_prefactor_over_the_top_at_300_°C_per_s": "8.7e+12", "log10_rate_constant_per_s": {"rev-vdW-DF2": [5.1, 6.6, 7.6], "r²SCAN+rVV10": [4.0, 5.6, 6.7], "optB88-vdW": [4.9, 6.5, 7.5], "RPBE": [5.4, 6.8, 7.7], "range": [1.4, 1.2, 1.0], "range_without_RPBE": [1.1, 1.0, 0.9]}}, "backward": {"rev-vdW-DF2_zero_point_change_to_the_top_eV": -0.01, "rev-vdW-DF2_prefactor_over_the_top_at_300_°C_per_s": "3.6e+12", "log10_rate_constant_per_s": {"rev-vdW-DF2": [13.0, 13.0, 12.9], "r²SCAN+rVV10": [13.0, 13.0, 12.9], "optB88-vdW": [13.0, 13.1, 13.0], "RPBE": [12.6, 12.6, 12.6], "range": [0.4, 0.5, 0.4], "range_without_RPBE": [0.0, 0.1, 0.1]}}, "from_the_gas": {"about": "Of an ideal gas that is trapped at every collision, and then either leaves or takes this step, on 15 sites a nm².", "collisions_per_site_and_s_at_10_Pa": [8100.0, 7300.0, 6800.0], "log10_chance_per_collision": {"rev-vdW-DF2": [0.0, 0.0, 0.0], "r²SCAN+rVV10": [0.0, 0.0, 0.0], "optB88-vdW": [0.0, 0.0, 0.0], "RPBE": [0.0, 0.0, 0.0], "range": [0.0, 0.0, 0.0], "range_without_RPBE": [0.0, 0.0, 0.0]}}}, "in_rev-vdW-DF2": {"apart": {"AlClF2*": "Al to 4 Al and 1 Ta; F to 1 Al (×2)", "AlClF*": "Al to 4 Al and 1 Ta; F to 1 Al", "F*": "F to 2 Al"}, "along_the_path": {"before": {"eV_against_the_top_on_the_structures_mesh": -0.74, "parting_Al1–F3_Å": 1.83, "bonded": "Al to 4 Al and 1 Ta; F to 1 Al (×2)"}, "top": {"eV_against_the_top_on_the_structures_mesh": 0.0, "parting_Al1–F3_Å": 2.6, "bonded": "Al to 4 Al and 1 Ta; F to 2 Al; F to 1 Al"}, "after": {"eV_against_the_top_on_the_structures_mesh": -0.07, "parting_Al1–F3_Å": 2.9, "bonded": "Al to 4 Al and 1 Ta; F to 2 Al; F to 1 Al"}}, "at_the_top": {"bonds_to_the_slab_Å": {"Al1–Ta(s)": [2.64], "Al1–Al(s)": [2.8, 2.85, 3.03, 3.1], "F3–Al(s)": [1.82, 2.29], "F4–Al(s)": [1.94]}, "own_bonds_Å": {"Al1–Cl2": 2.13, "Al1–F4": 1.84}, "bader_charge_e": -1.32, "bader_charges_e": {"Al1": 1.42, "Cl2": -0.8, "F3": -0.97, "F4": -0.96}, "work_function_eV": {"clean": 4.01, "with_it": 4.49}, "d_band_centre_of_the_bonded_atoms_when_clean_eV": 0.47, "largest_move_of_a_slab_atom_Å": 0.13, "wavenumbers_cm-1": "117i 52 62 109 130 145 196 214 296 415 479 517", "structure_Å": "Al1 0.00 0.00 1.40; Cl2 1.20 -0.23 3.14; F3 -0.38 -2.57 1.54; F4 -1.24 1.26 1.88; Ta(s) -0.03 -0.18 -1.23; Al(s) 1.32 -2.35 0.02; Al(s) -1.47 1.99 0.10; Al(s) -1.46 -2.40 0.09; Al(s) 1.36 2.01 -0.09"}}, "notes": ["No barrier was sought between the gas and its adsorbed state.", "In rev-vdW-DF2, r²SCAN+rVV10, optB88-vdW the top lies below the reactants or the products, so the barrier is only the rise to the higher of those."], "run_times": ["a search for a fragment's poses with the learned potential PET-MAD (88 atoms): 601 s on 16 vCPUs (Intel Xeon).", "a search for a step's saddles with the learned potential PET-MAD (88 atoms): 515 s on 16 vCPUs (Intel Xeon).", "rev-vdW-DF2 search for a saddle and its ends in our DFT code, with the learned potential PET-MAD choosing the steps, 2 runs (88 atoms): 263 to 1,141 s each on 16 vCPUs (AMD EPYC, Intel Xeon).", "rev-vdW-DF2 relaxation of a slab in our DFT code (84 atoms): 35 s on 16 vCPUs (AMD EPYC).", "rev-vdW-DF2 single point on a slab in our DFT code, with a search for lower electronic states, 3 runs (84 to 88 atoms): 18 to 301 s each on 16 vCPUs (AMD EPYC, Intel Xeon).", "r²SCAN+rVV10 single point on a slab in our DFT code, with a search for lower electronic states, 2 runs (84 to 88 atoms): 125 to 126 s each on 16 vCPUs (AMD EPYC).", "optB88-vdW single point on a slab in our DFT code, with a search for lower electronic states, 2 runs (84 to 88 atoms): 29 to 49 s each on 16 vCPUs (AMD EPYC).", "RPBE single point on a slab in our DFT code, with a search for lower electronic states, 2 runs (84 to 88 atoms): 28 to 118 s each on 16 vCPUs (AMD EPYC, Intel Xeon).", "searches for saddles and their ends with a learned potential, and not DFT (88 atoms): 15 s on one shared H100.", "rev-vdW-DF2 force constants of an adsorbate by finite differences in our DFT code (88 atoms): 283 s on 16 vCPUs (AMD EPYC)."]}